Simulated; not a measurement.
{"formula": "Na2Co2TeO6", "space_group": "C2/m", "property": "electric field gradients and quadrupole couplings", "method": {"name": "r²SCAN+U (U = 2.3 eV on Co)", "program": "dft", "known_error": "In our tests on 74 crystals, none a known magnet or with a U, 83 quadrupole couplings lay typically 10% from the measured ones, but small ones can be far off, and in four salts with nearly degenerate d orbitals Fe's Mössbauer splittings were mostly 1.6 to 3 times too large."}, "notes": ["The gradients are for atoms at rest. Vzz is the tensor's principal value of largest size. A coupling is the size of eQVzz/h, for the isotope's tabulated quadrupole moment Q (Stone, IAEA, INDC(NDS)-0833, 2021). A site's number counts its element's sites in the structure's order.", "Spin–orbit coupling is left out, which can move the gradients at and beside Te. In our tests it moved some heavy elements' by next to nothing, and Bi's in Bi₂Se₃ by over half.", "The gradients are those of the magnetic state, whose order, uneven filling of the orbitals or slight distortion can give a site a gradient or an asymmetry that the structure's symmetry forbids. Where it makes a site's atoms differ, the largest is given. An NQR line leaves out the hyperfine field of that order, which would split it.", "The remaining notes are on the crystal's structure and ground state.", "In our tests on oxides, the gap in r²SCAN with a U missed measured ones by 0.5 eV on average, and was about as often too wide as too narrow.", "r²SCAN+U can choose the wrong magnetic order, or give one to a crystal that really has none."], "caution": "The crystal's structure or ground state is in some doubt; see the notes after the results.", "structure": {"cell": {"a": 5.368, "b": 9.081, "c": 5.749, "beta": 109.62}, "sites": [["Na", "4g", 0, 0.1781, 0], ["Co", "4h", 0, 0.3358, 0.5], ["Te", "2c", 0, 0, 0.5], ["O", "4i", 0.2322, 0, 0.3041], ["O", "8j", 0.2201, 0.1569, 0.6961]], "relaxed_in": "r²SCAN+U (U = 2.3 eV on Co)", "starting_structure": "a calculated one from the Open Quantum Materials Database"}, "values": {"sites": {"Na": {"Vzz_1e21_V_per_m2": -0.84, "asymmetry": 0.66, "Vzz_axis": "at 50° to its shortest bond (to O)", "isotope": "23Na", "quadrupole_coupling_size_MHz": 2.12, "highest_NQR_line_MHz": 1.13}, "Co": {"Vzz_1e21_V_per_m2": 10.6, "asymmetry": 0.03, "isotope": "59Co", "quadrupole_coupling_size_MHz": 107, "highest_NQR_line_MHz": 23.0}, "Te": {"Vzz_1e21_V_per_m2": 3.78, "asymmetry": 0.35}, "O1": {"Vzz_1e21_V_per_m2": 9.32, "asymmetry": 0.04, "isotope": "17O", "quadrupole_coupling_size_MHz": 5.77, "highest_NQR_line_MHz": 1.73}, "O2": {"Vzz_1e21_V_per_m2": 9.65, "asymmetry": 0.13, "isotope": "17O", "quadrupole_coupling_size_MHz": 5.97, "highest_NQR_line_MHz": 1.79}}}, "ground_state": {"method": "r²SCAN+U", "program": "dft", "energy_above_hull_meV_per_atom": 0, "magnetic_order": "antiferromagnetic"}, "notes_on_the_results": {"notes": ["The remaining notes are on the crystal's structure and ground state.", "The electrons with a U may settle in several states, and this is the lowest that a search found in this cell."]}, "run_times": {"this_property": ["r²SCAN+U single point with electric field gradients (22 atoms, 144 k-points, spin-polarised): 40 s on 16 vCPUs (Intel Xeon)."]}}